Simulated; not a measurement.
{"formula": "ZnHfN2", "space_group": "P3m1", "property": "surface energy and band edges", "of": {"face": "(0 0 0 1)", "terminations": ["half a plane of Zn, with N at 1.03 Å beneath it as cut", "half a plane of Zn, with N at 1.93 Å beneath it as cut"]}, "method": {"name": "r²SCAN on a slab, with HSE06 for the band edges that are marked so", "program": "dft", "known_error": "We haven't tested such a face's values against measurement."}, "notes": ["The surface stress is rough: in our test on one face of a metal, it went from 0.8 to 1.9 N/m with the mesh and the thickness.", "The cut leaves half of one plane on each side, and a face that ends in a whole plane can have very different values.", "The cut breaks 21.9 Zn–N (1.93 to 2.14 Å) and 16.4 Zn–Hf (3.02 Å) bonds per nm², for the two new faces together.", "The Zn–Hf pairs were taken for bonds by their distances alone. Here those atoms are at most weakly bonded to each other, so those pairs are better read as contacts.", "The slab's two sides differ, so its energy and stress are their means, and any pair of numbers is in the order of the terminations.", "The slab is bare and stoichiometric. A learned potential (PET-OMat) chose its cut and starting positions, from which r²SCAN relaxed it, with its middle held. A reconstruction may have been missed.", "The values leave out spin–orbit coupling.", "The remaining notes are on the crystal's structure and ground state.", "The gap in r²SCAN is typically 20 to 30% too narrow, by our tests."], "caution": "Some of these results are doubtful; see the notes after them.", "values": {"mean_surface_energy_J_per_m2": 2.22, "ionisation_energy_eV": null, "electron_affinity_eV": null, "mean_tensile_surface_stress_averaged_over_directions_N_per_m": 0.4, "outer_atoms_move_out_from_slab_middle_A": [{"Zn": -0.26}, {"Zn": -0.72}]}, "structure": {"cell": {"a": 3.246, "c": 5.281}, "sites": [["Zn", "1a", 0, 0, 0], ["Hf", "1b", "1/3", "2/3", 0.4493], ["N", "1a", 0, 0, 0.6345], ["N", "1c", "2/3", "1/3", 0.1946]], "relaxed_in": "r²SCAN", "starting_structure": "a calculated one from the Materials Project", "slab": {"atoms": 32, "thickness_A": 21.1, "surface_cell": {"a": 3.25, "b": 5.62, "gamma": 90.0}}}, "ground_state": {"method": "r²SCAN", "program": "dft", "energy_above_hull_meV_per_atom": 0, "magnetic_order": "none"}, "notes_on_the_results": {"notes": ["Once relaxed, the slab seems to have an electric field inside, which tilts its levels from one face to the other. So its levels are unreliable, and aren't given as values.", "Relaxing moves Zn atoms by up to 1.8 Å, so the values are of a face that has rearranged, and may no longer end as it was cut.", "The slab has no gap, because its faces have states of their own or charge passes between them. Moments or a larger reconstruction could open a gap and lower the energy.", "The remaining notes are on the crystal's structure and ground state.", "Learned potentials relaxed some other structures of this formula and put them higher, and DFT didn't calculate them, so one may still be lower."]}, "run_times": {"this_property": ["The learned potential PET-OMat, first guess at the structure, which DFT may not use (4 atoms): 12 s on 4 vCPUs (Intel Xeon).", "The learned potential PET-OMat, screening and relaxations of candidate slabs, 5 runs (at most 128 atoms): from 30 s (1 face) to 3.1 min (12 faces) on 16 vCPUs, summing to 6.1 min.", "r²SCAN single point, 11 runs: from 21 s (8 atoms, 2,210 k-points) to 2.9 min (48 atoms, 85 k-points, cell with vacuum) on 16 vCPUs (AMD EPYC), summing to 13 min.", "r²SCAN single point, 10 runs: from 6 s (4 atoms, 240 k-points) to 1.7 min (4 atoms, 4,131 k-points) on 4 vCPUs, summing to 6.3 min.", "r²SCAN relaxation in a fixed cell, 5 runs (cell with vacuum): from 15 s (24 atoms, 15 k-points, 6 steps) to 88 s (32 atoms, 84 k-points, 6 steps) on 16 vCPUs, summing to 3.6 min.", "HSE06 single point with band energies, 2 runs (4 atoms, 240 k-points, bands at 1 k-point): 9 to 12 s each on 16 vCPUs.", "r²SCAN single point with band energies, 2 runs (4 atoms, bands at 1 k-point): 5 s (196 k-points) and 7 s (240 k-points) on 4 vCPUs (AMD EPYC).", "r²SCAN single point with band energies (44 atoms, 16 k-points, bands at 38 k-points, cell with vacuum): 60 s on 16 vCPUs (AMD EPYC).", "HSE06 single point, 2 runs (cell with vacuum): 7.3 min (24 atoms, 28 k-points) and 8.3 min (28 atoms, 9 k-points) on 16 vCPUs.", "Together these used 11 vCPU-hours.", "These runs were for 5 cuts of its faces together."]}}